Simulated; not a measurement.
{"formula": "Pd6Cu5Ga", "space_group": "Cmmm", "property": "orbital make-up of the electronic states", "method": {"name": "r²SCAN, with Löwdin's projections of the states", "program": "our DFT code", "known_error": "In our tests on 61 crystals, our DFT code and VASP agreed within 0.05 eV on a centre and 1 point on a share nine times in ten, but another choice of orbitals often changes a share by 10 to 60% of itself, and typically moves a centre by 0.1 eV, or by 0.3 for an early metal's d and 0.7 for a metal's p."}, "notes": ["Our DFT code projects the states on free atoms' orbitals, made orthogonal by Löwdin's method, and our own script averages over energy, so counts and shares are approximate.", "A shell's centre is the mean energy of the middle 80% of its filled states, over all its element's atoms, and its marks are the means around their 10% and 90% points. Its count includes its share of the bonds, so a formally empty shell has one too.", "Energies are from the Fermi level, and states are counted down to −12 eV, or −17 for Ga 4s and Ga 4p. A shell may have gaps between its marks, so its centre is a mean and needn't be a level. Weight in a distant band can pull a mark far out, and the centre too.", "Densities of states are of both spins, and are converged to about 5%, except beside narrow peaks and in dips. Those at the Fermi level are averaged over about 0.1 eV, so beside a steep edge they take in its tail.", "The rest of the states lies in shells that aren't named, such as most elements' outer s, or in no orbital, as between the atoms. Most metals' empty p shells aren't projected on, so their neighbours' counts and shares take in part of that weight."], "values": {"filled_shells": {"Pd 4d": {"electrons_per_atom": 9.4, "centre_eV": -2.9, "lower_mark_eV": -4.8, "upper_mark_eV": -0.9}, "Cu 3d": {"electrons_per_atom": 9.8, "centre_eV": -2.14, "lower_mark_eV": -3.9, "upper_mark_eV": -1.0}, "Ga 4s": {"electrons_per_atom": 1.2, "centre_eV": -7.16, "lower_mark_eV": -8.8, "upper_mark_eV": -1.7}, "Ga 4p": {"electrons_per_atom": 2.2, "centre_eV": -4.14, "lower_mark_eV": -6.1, "upper_mark_eV": -1.1}}, "states_at_the_fermi_level_per_eV_per_atom": 0.23, "mean_states_per_eV_per_atom_in_ranges_from_the_fermi_level": {"−1.5 to 0 eV": 1.67, "−0.3 to 0 eV": 0.24, "0 to 0.3 eV": 0.21, "0 to 1.5 eV": 0.27}, "shares_at_the_fermi_level_percent": {"Pd 4d": 31, "Cu 3d": 25, "Ga 4p": 10, "Ga 4s": 2, "the rest": 32}, "states_at_the_fermi_level_per_eV_per_atom_of_its_element": {"Pd 4d": 0.14, "Cu 3d": 0.14, "Ga 4s": 0.064, "Ga 4p": 0.28}}, "structure": {"cell": {"a": 4.228, "b": 12.676, "c": 5.974}, "sites": [["Pd", "4k", 0, 0, 0.2539], ["Pd", "8n", 0, 0.3353, 0.25], ["Cu", "2b", 0.5, 0, 0], ["Cu", "4i", 0, 0.1671, 0], ["Cu", "4j", 0, 0.1711, 0.5], ["Ga", "2c", 0.5, 0, 0.5]], "relaxed_in": "r²SCAN", "starting_structure": "a calculated one from the Open Quantum Materials Database"}, "ground_state": {"method": "r²SCAN", "program": "our DFT code", "energy_above_hull_meV_per_atom": 0, "magnetic_order": "none"}, "notes_on_the_results": {"notes": ["Within 1.5 eV of the Fermi level the density of states, per eV and atom and averaged over about 0.1 eV, is highest (3.94) at −1.45 eV. It stays above half of that from −1.93 to −1.12 eV, which reaches beyond those 1.5 eV. Within 1.5 eV of the Fermi level it is lowest (0.16) at +0.40 eV."]}, "run_times": {"this_property": ["Our DFT code, r²SCAN single point with density of states (12 atoms, 486 k-points, 2,816-point k-mesh for the density of states): 48 s on 16 vCPUs (AMD EPYC)."]}}